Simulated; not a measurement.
{"fragment": "MoO2Cl2", "formula": "MoO2Cl2", "covered_by": "O*, 12 in the cell, or 10.7 a nm²", "face": "Mo(110)", "about": "Part of a network of reactions for the thermal atomic layer deposition of Mo on itself. The slab was cut from the crystal at rev-vdW-DF2's lattice (a = 3.149 Å), and is 6.7 Å thick, with its lowest 50% of atoms held. In rev-vdW-DF2's tests of this slab with Cl, CO and an adatom, a finer k-mesh than the energies' moved an energy of adsorption by up to 0.03 eV (1.5%), a wider cell (where the site was the same) by 0.02 eV (0.8%), and more held layers by 0.02 eV (0.9%), where the percentages are of those energies' mean size. ", "method": "Plane-wave PAW DFT in our DFT code. rev-vdW-DF2 made the structures and vibrations, from starts that learned potentials proposed, and r²SCAN+rVV10, optB88-vdW and RPBE are single points on those structures. optB88-vdW is close kin to rev-vdW-DF2, so their agreement shows little. RPBE has no dispersion, so it binds large fragments too weakly, to the slab and to each other. A star marks what is adsorbed. Energies are electronic, with no zero-point energy unless they say so. PET-MAD ran with D3 dispersion. The slab is Mo64, with its lowest 32 atoms held, in a cell of 1.12 nm² by 22.5 Å, with a dipole correction. Its k-mesh is 2×2 shifted for structures and 3×3 for energies, which are extrapolated from a Gaussian smearing of 0.2 eV. Each energy had a search for lower electronic states. rev-vdW-DF2's also tested for a magnet, and the other methods have spin only where it found one. In a bond or a structure the slab's atoms are marked (s) and the layer's (l), and z is from the slab's highest atom under the layer alone. Atoms count as bonded within 1.22 times the sum of their covalent radii plus 0.1 Å, and hollows of different stacking aren't told apart. Wavenumbers are with the slab held still, so by the reduced mass the stretch of a bond to one of its atoms is too low, by up to about half where that atom is much the lighter. The layer is held still too, so the stretch of a heavy atom's bond to one of its light atoms can be several times too low. The layer's copies are spectators, and whatever the equation names is added to them. Every structure has that same count, which stay whole on the slab but are arranged anew, and its energy is taken against the layer alone, as its own search arranged it, which needn't be the lowest way. What is added can squeeze the spectators into the rest of a small cell, which can cost more than on a wide face at this coverage. Only a metal atom that is added, bare or in a complex, may bond to spectators, and not if one of its ligands is their like. Any other bond to one counts as another species, and so as another step. Whether such a layer would form, or last at a process's temperature, isn't tested here.", "the_layer_alone_in_rev-vdW-DF2": {"copies_by_their_bonds": {"O to 3 Mo": 11, "O to 4 Mo": 1}}, "known_errors": ["Against 9 binding energies of H, O and small molecules on Ru, Rh and Ir, derived from measurements, the mean absolute error was 0.33 eV (29% of the mean size) in rev-vdW-DF2, 0.49 (43%) in r²SCAN+rVV10, 0.33 (29%) in optB88-vdW and 0.29 (25%) in RPBE. In rev-vdW-DF2, all of them were too strong. RPBE's error is mostly that of NH₃ and two alkanes, which it binds too weakly or not at all. In rev-vdW-DF2, 7 differences between them of over 0.2 eV (0.61 on average) were 25% off, and 100% had the right sign. So rev-vdW-DF2 missed our pass mark (0.2 eV and 25%, with differences under 50% off and 85% right in sign). Trends between faces are barely tested. No measured case had a halogen, a precursor or a large ligand, or was on Mo or a compound.", "In all 26 whole reactions that were checked against tabulated enthalpies (of metal halides, carbonyls and RuO₄), all four methods put the way from the gaseous precursor to the film too far uphill, by a mean 1.6 to 1.9 eV a molecule (47% to 57% of the mean size). Their spread doesn't show this error, and how it's shared among the steps is unknown.", "That check is of clean faces. Among spectators only two values were checked, water's binding among O on Ru and CO's barrier to burning among O on Rh (with 0.44 of a layer, against the measured 0.5), and the mean absolute error was 0.18 eV (20% of the mean size) in rev-vdW-DF2, 0.33 (37%) in r²SCAN+rVV10, 0.18 (21%) in optB88-vdW and 0.27 (30%) in RPBE. These are too few for a pass.", "A lower arrangement may exist. A fragment that is no step's reactant has seldom had such a start.", "Of 161 random states and tops on covered faces, a search twice as long from another seed found one lower by over 0.1 eV for 29 (18%), by 1.12 eV at most, and only a higher one for 25. It found one for 1 of the 2 that had none.", "In 14 random cases with no spin in the narrower cells, VASP's r²SCAN+rVV10 gave the saddles' heights over their two ends within 0.008 eV of this program's on average (1.0% of their mean size), and 0.04 eV at worst."], "search": "The learned potential PET-MAD relaxed 56 starts, and then 32 changes to the lowest. The starts brought the free molecule down onto the layer or into a hole in it, or took its poses from the clean face, so a lower form may lie behind a barrier. Some were set aside, as it bonded to a spectator (24 starts); it broke up (2 starts). Another learned potential relaxed the lowest again. DFT relaxed 5 of the proposed structures.", "reaction": "MoO2Cl2(g) → MoO2Cl2*", "its_energy_eV": {"covered": {"rev-vdW-DF2": -2.75, "r²SCAN+rVV10": -3.42, "optB88-vdW": -2.68, "RPBE": -0.52, "range": "2.90 eV, 124% of their mean size (0.74 eV without RPBE)", "signs": "agree"}, "clean": {"rev-vdW-DF2": -4.99, "r²SCAN+rVV10": -5.57, "optB88-vdW": -4.94, "RPBE": -2.88}}, "rise_from_the_clean_face_eV": {"rev-vdW-DF2": 2.24, "r²SCAN+rVV10": 2.15, "optB88-vdW": 2.26, "RPBE": 2.36, "range": "0.21 eV, 9% of their mean size (0.11 eV without RPBE)", "signs": "agree"}, "entrance": "PET-MAD pressed the molecule through the layer onto the slab and lifted it off in several ways, and DFT relaxed only the highest point of the lowest one or two, with the height of its centre held and springs that keep its bonds from stretching far, which can raise it. A point whose layer then moved by over 0.8 Å is passed over, so the easiest way in may be lower. It lay 2.9 Å from the slab, and at -0.06 eV against the free molecule in rev-vdW-DF2. So no clear barrier over the gas was seen, but the potential may hide one further in. In rev-vdW-DF2 it takes 0.6 eV/Å to hold it there, so it's on a steep slope, and the top lies elsewhere.", "in_rev-vdW-DF2": {"bonded": "Mo to 3 Mo; Cl to 2 Mo; O to 3 Mo (×2)", "bonded_on_the_clean_face": "Mo to 4 Mo; Cl to 3 Mo; Cl to 2 Mo; O to 3 Mo; O to 2 Mo", "bonds_to_the_slab_Å": {"Mo1–Mo(s)": [2.55, 2.61, 3.15], "Cl3–Mo(s)": [2.59, 2.74], "O4–Mo(s)": [2.03, 2.13, 2.22], "O5–Mo(s)": [2.07, 2.22, 2.28]}, "own_bonds_Å": {"Mo1–Cl2": 2.24, "Mo1–Cl3": 2.48, "Mo1–O4": 2.11, "Mo1–O5": 1.94}, "bader_charge_e": -1.65, "bader_charges_e": {"Mo1": 1.37, "Cl2": -0.42, "Cl3": -0.49, "O4": -1.06, "O5": -1.05}, "work_function_eV": {"the_layer_alone": 5.94, "with_it": 5.9}, "moment_of_the_cell_μB": 0.51, "wavenumbers_cm-1": "54 65 104 141 151 151 180 250 264 337 371 409 445 522 594", "to_the_nearest_spectators_Å": ["O5–O(l) 2.68", "O5–O(l) 2.71", "O4–O(l) 2.73"], "structure_Å": "Mo1 0.00 0.00 2.06; Cl2 0.92 1.29 3.64; Cl3 1.94 -1.54 2.07; O4 -0.72 -1.79 1.20; O5 -1.65 0.72 1.33; Mo(s) -2.04 -0.99 -0.12; Mo(s) 0.73 -1.02 -0.16; Mo(s) -0.11 1.60 -0.01; Mo(s) 3.42 -0.86 -0.13; Mo(s) -1.15 -3.54 -0.09; Mo(s) -2.91 1.60 -0.05; O(l) -2.53 3.24 1.09; O(l) -4.35 0.71 1.10; O(l) -3.45 -1.85 1.09"}, "doubts": ["Some of these results are doubtful; see the notes after them."], "notes_on_the_results": {"doubts": ["In rev-vdW-DF2 1 of 5 starts of MoO2Cl2* didn't stay as they were. The lowest of those became MoO2Cl* + Cl*, 0.19 eV above the given state, which may be short-lived.", "On PET-MAD 9 of 56 starts of MoO2Cl2* broke up, so it may split where it reaches the slab, as most of those starts put it in a ready hole in the layer. Its state is only the lowest that stayed whole.", "On PET-MAD 51 of 64 starts of MoO2Cl2* on the clean face broke up, so it may split as it lands. Its state is only the lowest that stayed whole."]}, "run_times": ["a search for a fragment's layers with the learned potential PET-MAD (89 atoms): 1,288 s on 16 vCPUs (AMD EPYC).", "anneals by molecular dynamics, and relaxations with a learned potential, and not DFT (76 atoms): 125 s on one shared H100.", "relaxations with a learned potential, and not DFT, 2 runs (76 to 81 atoms): 2 to 3 s each on one shared H100.", "rev-vdW-DF2 relaxation of a slab in our DFT code, 10 runs (76 to 81 atoms): 40 to 236 s each on 16 vCPUs (AMD EPYC, Intel Xeon).", "rev-vdW-DF2 single point on a slab in our DFT code, with a search for lower electronic states, 6 runs (76 to 81 atoms): 17 to 376 s each on 16 vCPUs (AMD EPYC).", "a search for a fragment's poses with the learned potential PET-MAD (69 atoms): 303 s on 16 vCPUs (AMD EPYC).", "a search for a fragment's poses among spectators with the learned potential PET-MAD, 2 runs (81 atoms): 381 to 618 s each on 16 vCPUs (AMD EPYC).", "r²SCAN+rVV10 single point on a slab in our DFT code, with a search for lower electronic states, 4 runs (76 to 81 atoms): 117 to 319 s each on 16 vCPUs (AMD EPYC).", "optB88-vdW single point on a slab in our DFT code, with a search for lower electronic states, 4 runs (76 to 81 atoms): 35 to 187 s each on 16 vCPUs (AMD EPYC).", "RPBE single point on a slab in our DFT code, with a search for lower electronic states, 4 runs (76 to 81 atoms): 31 to 163 s each on 16 vCPUs (AMD EPYC).", "rev-vdW-DF2 force constants of an adsorbate by finite differences in our DFT code (81 atoms): 634 s on 16 vCPUs (AMD EPYC).", "rev-vdW-DF2 relaxation with a molecule's height held in our DFT code, with the learned potential PET-MAD choosing the steps (81 atoms): 145 s on 16 vCPUs (AMD EPYC)."]}